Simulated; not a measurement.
{"formula": "Ba2Au3Ga4Sb", "space_group": "P-4m2", "property": "Mössbauer parameters", "of": {"nucleus": "121Sb"}, "method": {"name": "r²SCAN", "program": "dft", "known_error": "In our tests its isomer shifts missed 16 measured ones by 0.5 mm/s on average, and its quadrupole couplings missed 83 measured ones of various elements, three of them Sb's, by 10% in the median."}, "notes": ["The parameters are for atoms at rest. Velocities are for the γ ray of 37.13 keV. The coupling is eQVzz, for the ground level's tabulated quadrupole moment Q of −543 mb (Stone, IAEA, INDC(NDS)-0833, 2021).", "The isomer shift is against InSb, from the density at the nucleus by a straight line that is fitted to the measured shifts of 16 sites. In our tests that line put InSb itself at +0.47 mm/s, and not at zero. How well it ranks similar crystals hasn't been tested.", "Spin–orbit coupling is left out, which can move the gradients at and beside Au and Sb. In our tests it moved some heavy elements' by next to nothing, and Bi's in Bi₂Se₃ by over half."], "values": {"sites": {"Sb": {"isomer_shift_mm_per_s": -1.58, "quadrupole_coupling_mm_per_s": 10.49, "Vzz_1e21_V_per_m2": -23.9, "asymmetry": 0, "Vzz_axis": "along c"}}}, "structure": {"cell": {"a": 4.661, "c": 10.899}, "sites": [["Ba", "2g", 0, 0.5, 0.2564], ["Au", "1a", 0, 0, 0], ["Au", "2g", 0, 0.5, 0.6172], ["Ga", "1c", 0.5, 0.5, 0.5], ["Ga", "1d", 0, 0, 0.5], ["Ga", "2g", 0, 0.5, 0.8566], ["Sb", "1b", 0.5, 0.5, 0]], "relaxed_in": "r²SCAN", "starting_structure": "a calculated one from the Alexandria database"}, "ground_state": {"method": "r²SCAN", "program": "dft", "energy_above_hull_meV_per_atom": 67, "magnetic_order": "none"}, "notes_on_the_results": {"notes": ["By Löwdin's projections, Sb's valence shell holds 1.52 s and 3.24 p electrons, of which the p orbital along the axis of Vzz holds 1.18 electrons, and the two across it 1.03 each on average. These counts move charge from anions to cations, so they compare only between sites with like neighbours, and to about 0.03 electron. In our tests an imbalance of under 0.2 electron followed the gradient poorly. In a few test crystals an s electron was worth about −19 mm/s of shift, and a p electron +1."]}, "run_times": {"this_property": ["r²SCAN single point with electric field gradients (10 atoms, 1,620 k-points): 45 s on 16 vCPUs (Intel Xeon).", "r²SCAN single point with electric field gradients (10 atoms, 768 k-points): 1.7 min on 4 vCPUs (Intel Xeon).", "r²SCAN single point (10 atoms, 384 k-points): 83 s on 4 vCPUs (Intel Xeon).", "Together these used 24 vCPU-minutes."]}}